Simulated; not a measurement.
{"material": "amorphous Sb₃₅Te₆₅", "family": "selector and phase-change alloys", "design": {"base": "Te", "second": "Sb", "second_percent": 35, "third": null, "third_percent": 0, "fourth": null, "fourth_percent": 0}, "nominal_atomic_percent": {"Sb": 35.0, "Te": 65.0}, "method": "One cell of this glass, which learned potentials quenched from the melt and DFT then relaxed. One cell's values scatter about the glass's. The melts were cooled under a load, which was chosen to bring six trial glasses near their measured densities. So fast a quench leaves more disorder than a real glass has, and the composition may really crystallise or unmix. VASP then calculated the cells in r²SCAN+rVV10 at one k-point, without spin. A cell counts as relaxed if no force is over 0.15 eV/Å. A learned potential proposes how the ions follow a strain or a field, and directions in which it slides are pinned. That can leave one cell's modulus a fifth too high. The moduli are Voigt's averages, an upper bound. Neighbours are counted within 0.4 Å of the sum of their covalent radii but not across four-membered rings, and their means are over the atoms. The mean bond length averages each kind of bond's median. The formation energy is from the elements' crystals and molecules, whose runs had their own cutoff and k-meshes, with no correction. The electrons' responses are plain r²SCAN's. The spectrum is of independent electrons on a finer mesh, with the empty bands raised by HSE06's shift. Tauc's line is fitted where α is 100,000 to 400,000 per cm. The index is at 1550 nm, from that spectrum alone. The index leaves out the defects' absorption, below the Tauc gap or under 0.25 eV in r²SCAN. A nearly gapless cell's index can be a fifth from the others'.", "check_against_measurements": {"summary": "Against measurements on chalcogenide films and glasses, this method's mean error, and its root-mean-square error in a change, were: density 3% low and 4% (32 cases, and 1 with no value); Young's modulus 14% low and 20% (32 cases); index 7% high and 11% (18 cases); dielectric constant κ 4% high and 24% (8 cases, and 2 with no value); Tauc gap 22% low and 29% (27 cases). Over amorphous materials of all sorts, they were 1% high and 2% for 50 bond lengths, and 1% high and 13% for 53 coordination numbers. Between like materials the Tauc gap did no better than predicting no change. There were too few cases to judge dielectric constant κ. No formation energy or thermal conductivity was compared.", "properties": {"density": {"bar": "met", "least_change_taken_as_resolved": "10%"}, "Young's modulus": {"bar": "missed, with an error in a change of 20%, against a bar of 13% and 44% for predicting no change", "least_change_taken_as_resolved": "22%"}, "refractive index": {"bar": "missed, with an error in a change of 11%, against a bar of 3.5% and 22% for predicting no change", "least_change_taken_as_resolved": "13%"}, "mean bond length": {"bar": "missed, with an error in a change of 2.7% among films, against a bar of 2% and 22% for predicting no change", "least_change_taken_as_resolved": "4%"}, "mean coordination number": {"bar": "missed, with an error in a change of 13% (15% among films), against a bar of 10% and 69% for predicting no change", "least_change_taken_as_resolved": "17%"}}, "failed": {"Tauc gap, between like materials": "an error in a change of 29%, against a bar of 9% and 24% for predicting no change"}}, "atoms_in_the_cell": {"Sb": 34, "Te": 64}, "density_g_per_cm3": 5.844, "youngs_modulus_gpa": 22.038, "mean_coordination": 2.633, "mean_bond_length_angstrom": 2.913, "formation_energy_ev_per_atom": 0.011, "bulk_modulus_gpa": 18.454, "shear_modulus_gpa": 8.47, "failures": [], "structure_from_the_learned_potential": {"cubic_cell_side_angstrom": 15.012, "positions_angstrom": {"Sb": [[2.178, 11.681, 5.204], [13.813, 9.688, 3.903], [3.074, 6.032, 1.279], [7.981, 2.787, 6.661], [12.189, 1.516, 9.513], [11.936, 1.171, 0.98], [14.094, 4.036, 2.923], [0.976, 14.543, 9.627], [2.738, 3.372, 4.865], [7.454, 9.752, 12.762], [13.107, 10.294, 7.927], [5.359, 5.489, 8.975], [6.707, 5.098, 3.646], [13.735, 5.712, 8.881], [10.138, 5.038, 10.725], [6.464, 13.688, 6.551], [4.288, 12.65, 10.065], [14.306, 2.609, 6.661], [9.361, 13.835, 7.025], [12.852, 11.952, 0.582], [2.401, 7.99, 12.652], [10.364, 6.44, 1.971], [11.251, 8.629, 10.622], [9.948, 9.515, 4.449], [8.289, 0.247, 3.114], [4.134, 2.627, 11.64], [2.003, 10.117, 1.349], [14.539, 1.412, 12.706], [8.941, 12.959, 14.73], [5.463, 12.253, 2.295], [14.147, 7.342, 0.041], [6.864, 1.311, 8.969], [7.414, 1.834, 13.395], [5.099, 9.121, 8.777]], "Te": [[9.987, 0.628, 12.966], [13.288, 14.384, 11.22], [11.784, 9.527, 1.645], [9.683, 6.147, 13.685], [11.468, 2.976, 12.227], [12.975, 4.131, 0.372], [1.714, 3.207, 2.171], [9.466, 14.987, 9.589], [0.798, 5.06, 5.995], [10.558, 9.059, 13.521], [10.965, 13.625, 2.163], [6.986, 6.404, 12.703], [3.278, 12.398, 15.002], [2.235, 0.513, 12.339], [0.814, 7.864, 9.811], [14.434, 14.807, 14.978], [7.434, 5.853, 6.365], [12.863, 5.855, 11.561], [6.482, 8.576, 6.034], [11.125, 4.131, 8.102], [0.166, 9.906, 14.05], [7.705, 10.637, 0.78], [11.38, 11.871, 13.189], [10.857, 11.261, 9.455], [5.73, 0.118, 11.859], [13.272, 1.35, 3.459], [3.315, 6.996, 7.809], [7.708, 7.434, 2.393], [10.135, 1.225, 5.676], [7.441, 3.447, 10.788], [9.186, 2.575, 1.562], [7.991, 12.412, 12.003], [1.553, 12.344, 11.328], [2.935, 10.89, 8.263], [1.303, 0.953, 5.639], [4.358, 2.593, 14.56], [4.279, 2.954, 8.331], [7.621, 12.303, 4.305], [7.965, 7.853, 10.354], [0.175, 12.054, 3.047], [4.132, 8.487, 0.057], [4.046, 10.096, 3.726], [0.526, 7.366, 2.492], [12.781, 14.791, 7.079], [14.987, 2.797, 9.43], [14.785, 12.918, 7.504], [11.807, 7.657, 7.815], [5.717, 4.859, 0.362], [11.537, 7.147, 4.57], [6.877, 11.884, 8.721], [2.335, 14.554, 1.473], [8.83, 9.627, 7.13], [1.078, 5.655, 13.717], [4.15, 6.287, 3.997], [3.891, 14.296, 3.803], [4.119, 5.8, 11.645], [0.816, 9.275, 6.102], [6.721, 14.773, 0.728], [4.683, 10.038, 11.715], [3.487, 14.668, 8.12], [11.903, 11.377, 5.331], [10.104, 4.164, 3.642], [6.207, 1.66, 4.755], [13.957, 9.759, 10.767]]}}, "structure_relaxed_by_dft": {"cubic_cell_side_angstrom": 15.178, "positions_angstrom": {"Sb": [[2.116, 11.805, 5.173], [13.895, 9.684, 3.856], [3.087, 6.05, 1.179], [8.04, 2.931, 6.828], [12.28, 1.567, 9.563], [12.069, 1.269, 0.902], [14.129, 4.04, 3.098], [0.812, 14.572, 9.932], [2.995, 3.663, 4.908], [7.599, 9.778, 12.74], [13.436, 10.434, 7.824], [5.444, 5.478, 9.155], [6.656, 5.233, 3.793], [13.933, 5.576, 9.008], [10.238, 5.2, 10.945], [6.576, 14.17, 6.523], [4.151, 12.602, 10.478], [14.794, 2.486, 6.718], [9.453, 14.12, 7.159], [13.275, 11.779, 0.348], [2.329, 8.014, 12.533], [10.171, 6.666, 2.026], [11.474, 8.671, 10.492], [9.906, 9.77, 4.727], [8.545, 0.244, 3.119], [4.182, 2.458, 11.897], [2.092, 10.187, 1.357], [14.789, 1.426, 12.973], [9.121, 13.201, 14.904], [5.557, 12.368, 2.286], [14.228, 7.51, 0.081], [6.948, 1.443, 9.132], [7.436, 1.859, 13.662], [5.181, 9.117, 8.88]], "Te": [[10.05, 0.728, 13.162], [13.281, 14.689, 11.436], [11.977, 9.613, 1.571], [9.786, 6.105, 13.789], [11.597, 3.014, 12.263], [13.176, 4.169, 0.496], [1.594, 3.08, 2.49], [9.574, 0.004, 9.758], [0.986, 5.044, 6.279], [10.803, 9.167, 13.342], [10.893, 13.775, 1.943], [7.021, 6.429, 12.932], [3.246, 12.583, 0.017], [2.233, 0.383, 12.543], [0.975, 7.952, 9.829], [14.585, 14.918, 0.003], [7.434, 6.031, 6.49], [12.964, 5.94, 11.692], [6.56, 8.795, 6.287], [11.435, 4.344, 8.156], [0.15, 10.02, 14.205], [7.957, 10.817, 0.603], [11.662, 11.895, 13.195], [11.077, 11.319, 9.321], [5.874, 0.078, 12.067], [13.116, 1.386, 3.515], [3.426, 7.037, 7.883], [7.464, 7.556, 2.444], [10.207, 1.359, 5.851], [7.415, 3.525, 11.053], [9.298, 2.639, 1.538], [8.456, 12.251, 11.471], [1.328, 12.18, 11.368], [3.275, 11.075, 8.239], [1.699, 0.756, 5.822], [4.298, 2.621, 14.799], [4.387, 2.995, 8.433], [7.699, 12.629, 4.351], [7.896, 7.818, 10.515], [0.103, 12.102, 3.08], [4.128, 8.492, 0.049], [4.032, 10.22, 3.719], [0.524, 7.414, 2.493], [12.968, 14.924, 7.12], [0.003, 2.657, 9.491], [14.932, 13.043, 7.623], [12.488, 7.687, 7.604], [5.74, 4.869, 0.418], [11.383, 7.337, 4.568], [6.869, 12.078, 9.229], [2.234, 14.676, 1.561], [9.0, 9.848, 7.433], [0.967, 5.864, 13.801], [4.006, 6.378, 4.016], [4.128, 14.439, 3.706], [4.128, 5.887, 11.784], [0.792, 9.452, 6.183], [6.866, 14.929, 0.784], [4.743, 10.533, 12.344], [3.143, 14.991, 8.01], [12.063, 11.509, 5.304], [10.003, 4.33, 3.6], [6.283, 1.538, 5.058], [14.181, 9.799, 10.702]]}}, "run_times": ["melt and quench on a learned NEP in LAMMPS, and an anneal on PET-MAD-S 1.6, 6 runs (97 to 102 atoms): 1,149 to 1,342 s each on 4 vCPUs (AMD EPYC).", "r²SCAN+rVV10 relaxation in VASP, 6 runs (97 to 102 atoms): 939 to 1,903 s each on 16 vCPUs (AMD EPYC, Intel Xeon).", "a step, with no result, 4 runs: 70 to 132 s each on 16 vCPUs (AMD EPYC, Intel Xeon).", "r²SCAN+rVV10 elastic constants in VASP, 6 runs (97 to 102 atoms): 993 to 1,885 s each on 16 vCPUs (AMD EPYC, Intel Xeon).", "HSE06 levels in VASP, 4 runs (97 to 102 atoms): 180 to 249 s each on 16 vCPUs (AMD EPYC, Intel Xeon).", "r²SCAN optical spectrum in VASP, 4 runs (97 to 102 atoms): 774 to 1,407 s each on 16 vCPUs (AMD EPYC)."]}